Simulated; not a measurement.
{"formula": "C10H8Dy2N4O14S", "space_group": "C2/c", "property": "point defect", "of": {"defect": "Cl on O's site", "site": ["O", "8f", 0.2385, 0.4012, 0.6809]}, "method": {"name": "HSE06 supercell at one k-point, with the atoms held where r²SCAN+rVV10 left them after a search in PBEsol, and corrected for its size", "program": "VASP 6.6.1, with our DFT code for the band gap and the permittivities, and pydefect 0.10.1 for the correction"}, "notes": ["Only the nearest neighbours are listed, so longer bonds may be left out.", "The remaining notes are on the crystal's structure and ground state.", "Dy is calculated as trivalent, with its 4f electrons held in the core, so their moment and levels are left out. Its PAW file is pslibrary's, regenerated with an added f projector that was set by agreement with VASP.", "The gap in r²SCAN+rVV10 is usually too narrow, but the 4f levels that are left out, above all Pr's and Tb's, can really lie inside a wide gap, and make the real one narrower still."], "caution": "Some of these results are doubtful; see the notes after them.", "values": {"host_band_gap_eV": 4.52, "stable_charges": [1, 0], "transition_levels": [{"charges": "+1/0", "above_valence_band_eV": null, "below_conduction_band_eV": null}]}, "structure": {"cell": {"a": 20.935, "b": 6.584, "c": 12.869, "beta": 108.91}, "sites": [["Dy", "8f", 0.1474, 0.0662, 0.2858], ["C", "8f", 0.0823, 0.4764, 0.0876], ["C", "8f", 0.1261, 0.3894, 0.9596], ["C", "8f", 0.1322, 0.2323, 0.0337], ["C", "8f", 0.1543, 0.4241, 0.8696], ["C", "8f", 0.1646, 0.0318, 0.0446], ["O", "8f", 0.0413, 0.1101, 0.6999], ["O", "8f", 0.0493, 0.1426, 0.333], ["O", "8f", 0.1599, 0.3958, 0.3424], ["O", "8f", 0.173, 0.2744, 0.8255], ["O", "8f", 0.169, 0.0627, 0.633], ["O", "8f", 0.186, 0.041, 0.4728], ["O", "8f", 0.2385, 0.4012, 0.6809], ["N", "8f", 0.0939, 0.4591, 0.4961], ["N", "8f", 0.1054, 0.2897, 0.1134], ["H", "8f", 0.058, 0.4297, 0.6327], ["H", "8f", 0.0795, 0.3244, 0.4563], ["H", "8f", 0.2203, 0.4089, 0.7416], ["H", "8f", 0.2154, 0.2785, 0.6426], ["S", "4e", 0, 0.013, 0.25]], "relaxed_in": "r²SCAN+rVV10", "starting_structure": "a measured one from the Crystallography Open Database"}, "ground_state": {"method": "r²SCAN+rVV10", "program": "our DFT code", "energy_above_hull_meV_per_atom": 103, "magnetic_order_without_4f_moments": "none"}, "notes_on_the_results": {"notes": ["Charges from +3 to −1 were calculated, in a supercell of 156 atoms whose images lie 11.0 Å apart. There, at one mean-value k-point, away from Γ, VASP relaxed 17 defect structures with PBEsol, and then, with r²SCAN+rVV10, the best at each charge that the defect held. A relaxation stops, often at its first step in the second functional, once it is predicted to gain under 4 meV more in the first or 8 meV in the second, and that gain is counted. One that runs out of steps may have up to 50 meV left. The size correction (after Kumagai and Oba) uses a static permittivity of 4.7 to 6.1 by axis. Of two sites it is on the one that is lowest at a charge of +1, by 1.38 eV in PBEsol. Its other charges were started only there, and on another site its levels may differ. Of the seven sites that O has, only three were calculated.", "VASP then ran HSE06 on two of the defect's structures and on the perfect cell, with the atoms held. Those are the states that were stable in r²SCAN or might become so, and the hybrid hasn't tested any other charge. The valence-band top is the perfect cell's highest level, moved by r²SCAN's step from its k-point to the true top, and the gap of 4.5 eV is HSE06's by our DFT code. The 4f electrons of Dy are held in the core, so any band edge, level or trapping that they would bring is left out.", "A carrier that is widely spread in r²SCAN isn't shown to be localised in the hybrid. In so small a cell its exchange with itself and the size correction then make its level too deep, so that isn't settled.", "As the Fermi level rises through the gap, the defect's charge goes from +1 to 0. (+1/0) isn't settled, and came out 3.45 eV above the valence-band top and 1.07 eV below the conduction-band bottom. No negative state was found to be stable in the gap.", "Counting from the valence-band top, the study from r²SCAN+rVV10's energies, in the same gap, has (+1/0) not settled.", "At a charge of +1, it has 2 H at 1.79 to 1.86 Å, where O had 2 H at 0.98 Å, and lies 0.4 Å off the site, and 2 H atoms have moved 0.7 to 0.8 Å away from the defect's site. At a charge of 0, with one unpaired electron and 61% of the atoms' spin on two C, one O and one N, it has 2 H at 1.79 to 1.95 Å, where O had 2 H at 0.98 Å, and lies 0.5 Å off the site, and 2 H atoms have moved 0.7 to 0.8 Å away from the defect's site.", "At a charge of 0, HSE06 leaves a force of 0.8 eV/Å, net of any in the perfect cell, on an atom, so that state might gain up to some tenths of an eV by relaxing. At a charge of 0 the structure wasn't relaxed in the hybrid, and may spread the electron too far in so polar a crystal, so its level may be deeper.", "It didn't settle on every site, so a lower one may have been missed. At a charge of −1 the extra electrons spread widely from each of the search's usual starting structures that settled in PBEsol, whose conduction band lies too low. So four distorted starting structures were relaxed again at a k-point where that band lies 0.06 eV higher. None gave a settled structure with those electrons localised in the gap. A DX centre isn't ruled out.", "HSE06 often makes so wide a gap too narrow, by a few tenths of an eV or, in the widest, by over 2 eV, so levels may lie further from one edge or both than is given, and one just inside the true gap may be missed."], "on_the_method": {"known_error": "Twenty donors' levels were 0.13 eV from measured ones on average, but the eight deeper than 0.1 eV were 0.3 off and the worst 1.2."}}, "run_times": {"this_property": ["Our DFT code, r²SCAN single point, 2 runs (78 atoms): 14 s (16 k-points) and 15 s (60 k-points) on 16 vCPUs.", "Our DFT code, r²SCAN single point with band energies, 3 runs (78 atoms): from 14 s (16 k-points, bands at 5 k-points) to 19 s (30 k-points, bands at 4 k-points) on 16 vCPUs, summing to 52 s.", "Our DFT code, HSE06 single point with band energies (78 atoms, 9 k-points, bands at 1 k-point): 4.7 min on 32 vCPUs (Intel Xeon).", "Our DFT code, r²SCAN DFPT Γ-point phonons, permittivity and Born charges with their ground state (78 atoms, 16 k-points): 2.7 h on 16 vCPUs (AMD EPYC).", "pydefect, finite-size charge corrections, 28 runs: 2 to 12 s each on 4 vCPUs, summing to 85 s.", "Its runs, timed or not, include those on the perfect crystal, and the semilocal search for the defect's structures."]}}